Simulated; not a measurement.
{"formula": "TlAg6O8(NO3)", "space_group": "Fmm2", "property": "optical response and colour of a metal", "method": {"name": "r²SCAN", "program": "dft", "known_error": "In our tests on 21 metals, its reflectance near 633 nm missed the measured one by 4 percentage points in the median, but by 19 to 28 in copper, TiN and AuAl₂, and in an earlier test by 38 in VN."}, "notes": ["The spectrum is that of independent particles, without local fields or spin–orbit coupling. The free electrons' damping isn't calculated, but taken as 0.1 eV. The transitions between bands are smeared by 0.1 eV, and their lifetimes, which would smooth peaks and dips, are left out.", "A reflectance is a flat surface's at normal incidence, and the colour is that of its mirror reflection in daylight. They and ε are means over polarisations. The film is free-standing and has that mean ε, and the sunlight is AM1.5G. The sphere is far smaller than the wavelength, and a value for a range is a mean over photon energy. The dip is the lowest clear local minimum from 390 to 750 nm, and its place is only rough.", "r²SCAN puts the filled d bands of Ag too high, so any transitions from them begin too low, in a true metal by some tenths of an eV.", "The lowest plasmon is taken as the first energy at which ε₁ rises through zero with an ε₂ under 2, or under 5 if that zero is sharp. The strongest peak of energy loss can lie far higher."], "caution": "The crystal's structure or ground state is in some doubt; see the notes after the results.", "values": {"unscreened_plasma_energy_of_free_electrons_eV": 1.79, "least_unscreened_plasma_energy_over_polarisations_eV": 1.71, "polarisation_of_plasmon_and_onset": "none, as they are those of the mean ε", "lowest_plasmon_eV": 1.19, "interband_onset_eV": null, "width_of_clear_window_above_plasmon_eV": 0.0, "reflectance_percent": {"450 nm": 28, "550 nm": 39, "633 nm": 28, "650 nm": 27}, "permittivity_at_633_nm": {"ε1": 9.5, "ε2": 3.8}, "dip_in_reflectance": {"wavelength_nm": 460, "reflectance_percent": 27}, "interband_ε2": {"0.5 eV": 20, "0.75 eV": 8.4, "1 eV": 2.8, "1.25 eV": 1.5, "1.5 eV": 0.88, "2 eV": 4.3, "3 eV": 7.0, "5 eV": 2.2}, "colour_CIELAB": {"L*": 66, "a*": -10, "b*": 8, "C*": 13}, "sunlight_absorbed_by_an_opaque_piece_percent": 67, "daylight_through_a_10_nm_film_percent": 43, "width_of_hyperbolic_range_eV": 0.0, "absorption_of_a_small_sphere_in_water_um2_per_um3": {"400 to 700 nm": 17, "700 to 1350 nm": 12}, "mean_interband_ε2_from_800_to_2500_nm": 5.3}, "structure": {"cell": {"a": 9.685, "b": 10.059, "c": 10.141}, "sites": [["Tl", "4a", 0, 0, 0.0001], ["Ag", "8b", 0.25, 0.25, 0.0019], ["Ag", "8c", 0, 0.2465, 0.7476], ["Ag", "8d", 0.2467, 0, 0.2537], ["N", "4a", 0, 0, 0.5201], ["O", "4a", 0, 0, 0.644], ["O", "8c", 0, 0.1082, 0.4596], ["O", "16e", 0.1434, 0.139, 0.1399], ["O", "16e", 0.145, 0.1392, 0.8633]], "relaxed_in": "r²SCAN", "starting_structure": "a guess, made by putting other elements into another crystal's structure, and relaxing or resizing it with learned potentials"}, "ground_state": {"method": "r²SCAN", "program": "dft", "energy_above_hull_meV_per_atom": 0, "magnetic_order": "none"}, "notes_on_the_results": {"notes": ["The free electrons' plasma energy is 1.79 eV (1.8 along a, 1.8 along b and 1.7 along c). With the transitions between bands, the lowest plasmon lies at 1.19 eV, where the mean ε₁ rises through zero and ε₂, with the free electrons' part, is 1.9. By axis, the lowest plasmons are: 1.14 eV along a, 1.21 eV along b and 5.21 eV (a zero at 1.22 eV is too damped) along c.", "Up to 8 eV, the mean ε₂ of the transitions between bands has local peaks of 11 at 2.3 eV and 11 at 4.0 eV. It is already over 1 at 0.3 eV, the lowest energy that is looked at, so no onset is given. It is over 1 at the plasmon, so no clear window, in which it would stay under 1, opens there.", "Between 0.5 and 5 eV, a small sphere of it in water absorbs with its most prominent peak at 4.92 eV, where its cross-section for each volume is 94 μm² per μm³ and ε is −1.3 + 3.1i for the polarisation that absorbs most. The sphere's plasmon needs ε₁ near −3.5 and a small ε₂.", "From 4.89 eV to 5.21 eV, ε₁ is negative for one polarisation and positive for another, and that is the widest of several such stretches. But to count as hyperbolic it has to be larger in size than ε₂ in both, and no such range is 0.05 eV wide. Within that stretch it comes nearest at 5.05 eV, where ε is 0.54 + 1.9i along a, −0.62 + 2.2i along b and −0.67 + 2.2i along c.", "The remaining notes are on the crystal's structure and ground state.", "By the formula's charges, there are holes on its Ag or its anions, which r²SCAN may spread too far. So the real crystal may have moments or a gap, as most other salts with such holes do in our calculations."]}, "run_times": {"this_property": ["r²SCAN single point with independent-particle optics (19 atoms, 245 k-points, 178 bands, k·p interpolation between the k-points): 75 s on 16 vCPUs (Intel Xeon)."]}}